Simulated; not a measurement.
{"formula": "ScTiW2C3", "space_group": "Cm", "property": "optical response and colour of a metal", "method": {"name": "r²SCAN", "program": "dft", "known_error": "In our tests on 21 metals, its reflectance near 633 nm missed the measured one by 4 percentage points in the median, but by 19 to 28 in copper, TiN and AuAl₂, and in an earlier test by 38 in VN."}, "notes": ["The spectrum is that of independent particles, without local fields or spin–orbit coupling. The free electrons' damping isn't calculated, but taken as 0.1 eV. The transitions between bands are smeared by 0.1 eV, and their lifetimes, which would smooth peaks and dips, are left out.", "A reflectance is a flat surface's at normal incidence, and the colour is that of its mirror reflection in daylight. They and ε are means over polarisations. The film is free-standing and has that mean ε, and the sunlight is AM1.5G. The sphere is far smaller than the wavelength, and a value for a range is a mean over photon energy.", "The lowest plasmon is taken as the first energy at which ε₁ rises through zero with an ε₂ under 2, or under 5 if that zero is sharp. The strongest peak of energy loss can lie far higher. Over 8 eV ε₁ often grazes zero, so the plasmon can be many eV wide, and another zero could have counted. Its energy hasn't been tested against measurement."], "structure": {"cell": {"a": 10.463, "b": 3.115, "c": 5.317, "beta": 104.1}, "sites": [["Sc", "2a", 0, 0, 0], ["Ti", "2a", 0.2427, 0, 0.7212], ["W", "2a", 0.4788, 0, 0.5033], ["W", "2a", 0.7543, 0, 0.2061], ["C", "2a", 0.3629, 0, 0.1044], ["C", "2a", 0.621, 0, 0.8442], ["C", "2a", 0.8641, 0, 0.6036]], "relaxed_in": "r²SCAN", "starting_structure": "a calculated one from the Open Quantum Materials Database"}, "values": {"unscreened_plasma_energy_of_free_electrons_eV": 4.14, "least_unscreened_plasma_energy_over_polarisations_eV": 3.14, "polarisation_of_plasmon_and_onset": "in the direction in which the crystal conducts best", "lowest_plasmon_eV": 22.81, "interband_onset_eV": null, "reflectance_percent": {"450 nm": 47, "550 nm": 50, "633 nm": 49, "650 nm": 48}, "permittivity_at_633_nm": {"ε1": 7.1, "ε2": 19}, "interband_ε2": {"0.5 eV": 40, "0.75 eV": 25, "1 eV": 20, "1.25 eV": 23, "1.5 eV": 22, "2 eV": 19, "3 eV": 14, "5 eV": 11}, "colour_CIELAB": {"L*": 76, "a*": -1, "b*": 3, "C*": 3}, "sunlight_absorbed_by_an_opaque_piece_percent": 47, "daylight_through_a_10_nm_film_percent": 24, "width_of_hyperbolic_range_eV": 0.0, "absorption_of_a_small_sphere_in_water_um2_per_um3": {"400 to 700 nm": 13, "700 to 1350 nm": 5.4}, "mean_interband_ε2_from_800_to_2500_nm": 24}, "ground_state": {"method": "r²SCAN", "program": "dft", "energy_above_hull_meV_per_atom": 53, "magnetic_order": "none"}, "notes_on_the_results": {"notes": ["The free electrons' plasma energy is 4.14 eV (4.6 along b, 4.5 at 50° from a and 3.1 at 36° from c). The plasmon is given for light polarised in the direction in which the crystal conducts best. That polarisation's ε₁ first rises through zero at 0.94 eV, but with an ε₂ of 15 that is too damped to count as a plasmon. The lowest zero that is sharp, or has little loss, is the plasmon at 22.81 eV.", "For light polarised in the direction in which the crystal conducts best, the ε₂ of the transitions between bands is already over 1 at 0.3 eV, the lowest energy that is looked at, so no onset is given. A clear window, in which it stays under 1 just above the plasmon, is looked for only where the plasmon lies under 5 eV.", "At 633 nm, depending on the polarisation, the reflectance runs from 47 to 51%, a contrast of 5 points by the unrounded values.", "The absorption of a small sphere of it in water has no strong, clear peak between 0.5 and 5 eV, but rises to 40 μm² per μm³ by 5 eV. The sphere's plasmon needs ε₁ near −3.5 and a small ε₂.", "From 0.63 eV to 1.79 eV, ε₁ is negative for one polarisation and positive for another, and that is the widest of several such stretches. But to count as hyperbolic it has to be larger in size than ε₂ in both, and no such range is 0.05 eV wide. Within that stretch it comes nearest at 0.85 eV, where ε is −7.6 + 15i along b and 9.3 + 17i at 34° from c."]}, "run_times": {"this_property": ["r²SCAN single point with independent-particle optics (7 atoms, 756 k-points, 378-point k-mesh for the optics, 81 bands, k·p interpolation between the k-points): 81 s on 4 vCPUs (AMD EPYC)."]}}